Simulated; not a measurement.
{"formula": "Cs3SrAg2(SCN)7", "space_group": "I-42m", "property": "refractive index and optical absorption", "method": {"name": "r²SCAN by independent particles, moved to HSE06's gap, without excitons, local fields, phonons or spin–orbit coupling", "program": "dft", "known_error": "In our tests on 54 crystals with direct gaps over 1.2 eV, it missed the refractive index measured below the gap by 3% on average, while Abbe numbers were about a quarter too high, and absorption near the edge was often only half the measured."}, "notes": ["Local fields, which are strong in a molecule or a molecular ion, would lower the index most along its bonds, and can halve the birefringence.", "The remaining notes are on the crystal's structure and ground state.", "r²SCAN puts Cu's and Ag's filled d levels too high, so such a compound's gap is typically 0.6 to 1.1 eV too narrow, and can close."], "values": {"refractive_index_at_long_wavelengths": 1.84, "electronic_permittivity": 3.38, "refractive_index_at_589_nm": 1.89, "refractive_index_at_589_nm_by_polarisation": {"across c": 1.94, "along c": 1.79}, "birefringence_at_long_wavelengths": 0.132, "birefringence_at_589_nm": 0.149, "abbe_number": 24, "onset_of_direct_absorption_at_1_per_μm_eV": 4.58, "onset_above_band_gap_eV": 0.06, "onset_of_direct_absorption_at_10_per_μm_eV": 4.9, "direct_absorption_at_589_nm_per_μm": 0, "efficiency_of_an_ideal_solar_cell_0.5_μm_thick_by_direct_absorption_percent": 0.0}, "structure": {"cell": {"a": 11.103, "c": 20.2}, "sites": [["Cs", "4c", 0, 0.5, 0], ["Cs", "8i", 0.2353, 0.2353, 0.2053], ["Ag", "8i", 0.1556, 0.1556, 0.9069], ["Sr", "4e", 0, 0, 0.4038], ["C", "4e", 0, 0, 0.2095], ["C", "8i", 0.2029, 0.2029, 0.5084], ["C", "16j", 0.0627, 0.3131, 0.3538], ["N", "4e", 0, 0, 0.2674], ["N", "8i", 0.1305, 0.1305, 0.4948], ["N", "16j", 0.0044, 0.2324, 0.6394], ["S", "4e", 0, 0, 0.1277], ["S", "8i", 0.1954, 0.1954, 0.0286], ["S", "16j", 0.0737, 0.3438, 0.8447]], "relaxed_in": "r²SCAN", "starting_structure": "a calculated one from the Open Quantum Materials Database"}, "ground_state": {"method": "r²SCAN", "program": "dft", "energy_above_hull_meV_per_atom": 138, "magnetic_order": "none"}, "notes_on_the_results": {"notes": ["Every transition is moved up by 0.73 eV, which makes the least direct gap 4.52 eV, as in HSE06. That is also its band gap.", "The transition across r²SCAN's least direct gap, at Γ, is weak: its Kane energy 2|p|²/m is 0.33 eV, as a mean over polarisations (0.49 across c and 0.00 along c). That is summed over the 2 transitions within about 0.03 eV of the lowest. The first transition at that point whose mean Kane energy is 1 eV or more lies 0.24 eV higher.", "Some polarisation reaches 1 per μm at 4.56 eV, and at 4.67 eV all of them do, a spread of 0.11 eV. By axis, it is first reached at 4.56 eV across c and 4.67 eV along c.", "Up to 12 eV, the mean ε₂, smoothed by 0.1 eV, has peaks of 7.0 at 6.4 eV and 2.7 at 8.0 eV.", "The onsets share the error of HSE06's gap. In our tests on crystals other than halides to which it gave 4 to 6 eV, HSE06 missed 14 measured band gaps by 0.4 eV on average, nearly always too narrow, and 28 edges of absorption by as much, either way."]}, "run_times": {"this_property": ["HSE06 single point with band energies (54 atoms, 9 k-points, bands at 5 k-points): 1.9 min on 32 vCPUs (Intel Xeon).", "r²SCAN single point with independent-particle optics (54 atoms, 16 k-points, 419 bands, k·p interpolation between the k-points): 99 s on 16 vCPUs (Intel Xeon).", "r²SCAN single point with independent-particle optics (54 atoms, 16 k-points, 1 k-point for the optics, 127 empty bands): 83 s on 16 vCPUs (Intel Xeon).", "Together these used 1.8 vCPU-hours."]}}